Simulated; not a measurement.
{"formula": "SrCaFeSnO6", "space_group": "F-43m", "property": "magnetocrystalline anisotropy and orbital moments", "method": {"name": "r²SCAN with spin–orbit coupling, by second variation with a local stand-in for r²SCAN's exchange–correlation kernel in the spins' response", "program": "dft", "known_error": "On 20 ferromagnetic metals in our tests, given their measured structures and orders, it had the measured easy direction for 15 and the anisotropy constant within a factor of two for 10, but another order can reverse its sign."}, "notes": ["The finest k-mesh has 343 points, with 77 empty bands and a smearing of 0.1 eV.", "By its cubic symmetry the crystal has no anisotropy of second order.", "The remaining notes are on the crystal's structure and ground state.", "r²SCAN+U can choose the wrong magnetic order, or give one to a crystal that really has none."], "caution": "The crystal's structure or ground state is in some doubt; see the notes after the results.", "structure": {"cell": {"a": 7.869}, "sites": [["Sr", "4a", 0, 0, 0], ["Ca", "4b", 0.5, 0.5, 0.5], ["Fe", "4c", 0.25, 0.25, 0.25], ["Sn", "4d", 0.75, 0.75, 0.75], ["O", "24g", 0.0063, 0.25, 0.25]], "relaxed_in": "r²SCAN+U (U = 2.5 eV on Fe)", "starting_structure": "a calculated one from the Alexandria database"}, "values": {"anisotropy_constant_MJ_per_m3": null}, "ground_state": {"method": "r²SCAN+U", "program": "dft", "energy_above_hull_meV_per_atom": 118, "magnetic_order": "ferromagnetic"}, "notes_on_the_results": {"notes": ["None of the figures below is given as a value, since it is an oxide or a halide that comes out as a metal, which is often false and then spoils the anisotropy.", "Spin–orbit coupling is added to the collinear state by second variation. In r²SCAN the spin moments within atomic spheres are Fe 3.30, O 0.05 μB. This calculation leaves out the U, so its moments and gap differ from the ground state's. The net spin moment gives μ₀M = 0.38 T.", "Orbital moments within atomic spheres, in second variation, with the spins along a, and positive where parallel to the atom's spin: Fe 0.005 μB.", "The remaining notes are on the crystal's structure and ground state.", "The Fe ions lie on a symmetry axis and, by a rough count from the net moment, may have their d level partly filled, and no run started from a Jahn–Teller distortion that alternates from ion to ion. So r²SCAN+U could have missed a gap that needs such a distortion, or an order of the orbitals or charges.", "The crystal comes out as a metal with its U, which suits insulators: a U favours moments, and an order of charges or orbitals that would open a gap can be missed."]}, "run_times": {"this_property": ["r²SCAN single point with force-theorem magnetic anisotropy (10 atoms, 7×7×7 k-mesh, spin-polarised): 46 s on 4 vCPUs (AMD EPYC)."]}}